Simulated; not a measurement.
{"formula": "Sr3MoO6", "space_group": "P2_1/c", "property": "point defect", "of": {"defect": "N on O's site", "site_is_one_of": [["O", "4e", 0.1805, 0.0465, 0.2828], ["O", "4e", 0.2752, 0.6727, 0.0449], ["O", "4e", 0.3989, 0.2369, 0.0646]]}, "method": {"name": "r²SCAN supercell at one k-point, searched from several starting structures in PBEsol, corrected for its size, and set against HSE06's band edges", "program": "VASP 6.6.1, with our DFT code for the band edges and the permittivity, and pydefect 0.10.1 for the correction", "known_error": "Twenty-four acceptors' levels were 0.26 eV from measured ones on average, and mostly too deep; formation energies were 0.5 eV off for Schottky and Frenkel pairs, nearly all in halides, and a like calculation of neutral oxygen vacancies was 0.8 eV off."}, "notes": ["Charges from +3 to −1 were calculated, in a supercell of 80 atoms whose images lie 11.6 Å apart. There, at one mean-value k-point, away from Γ, VASP relaxed 16 defect structures with PBEsol, and then, with r²SCAN, the best at each charge that the defect held. A relaxation stops, often at its first step in the second functional, once it is predicted to gain under 4 meV more in the first or 8 meV in the second, and that gain is counted. One that runs out of steps may have up to 50 meV left. The size correction (after Kumagai and Oba) uses a static permittivity of 21 to 29 by axis.", "Only the nearest neighbours are listed, so longer bonds may be left out.", "The remaining notes are on the crystal's structure and ground state.", "The gap in r²SCAN is typically 20 to 30% too narrow, by our tests."], "caution": "Some of these results are doubtful; see the notes after them.", "structure": {"cell": {"a": 5.809, "b": 6.07, "c": 10.154, "beta": 124.84}, "sites": [["Sr", "2a", 0, 0, 0], ["Sr", "4e", 0.2598, 0.0532, 0.7453], ["Mo", "2d", 0.5, 0, 0.5], ["O", "4e", 0.1805, 0.0465, 0.2828], ["O", "4e", 0.2752, 0.6727, 0.0449], ["O", "4e", 0.3989, 0.2369, 0.0646]], "relaxed_in": "r²SCAN", "starting_structure": "a calculated one from the Alexandria database"}, "values": {"stable_charges": null, "transition_levels": null, "formation_energy_with_fermi_level_at_valence_band_top_eV": null, "formation_energy_with_fermi_level_in_mid_gap_eV": null}, "ground_state": {"method": "r²SCAN", "program": "our DFT code", "energy_above_hull_meV_per_atom": 13, "magnetic_order": "none"}, "notes_on_the_results": {"notes": ["The band edges are HSE06's, by our DFT code, 3.7 eV apart. Aligned by the mean electrostatic potential, HSE06's valence-band top lies 0.73 eV below r²SCAN's, and its conduction-band bottom 0.26 eV above r²SCAN's, whose gap is 2.70 eV with the supercell's settings. Unless it is said below, a deep level stays put while those edges move, so its depth changes by that edge's shift.", "The defect's levels aren't settled, since at a charge of +3 and +2 the whole cell rearranged. Started from the same rearrangement, the perfect supercell gains nothing that matters in PBEsol, so the rearrangement is the defect's own, and reaches too far for this cell.", "The study goes on without counting those runs of the defect, so none of the numbers below is settled. That leaves no calculated state at a charge of +3 and +2, though one there may be stable. It may lie far lower, so any formation energy below may be far too high, and any charge beyond those that were calculated is a guess. As the Fermi level rises through the gap, the defect's charge goes from +1 to −1. (+1/−1) lies 1.96 eV above the valence-band top and 1.73 eV below the conduction-band bottom. It takes more than one electron at once (negative U), and there the charge 0 lies 0.35 eV higher. A missing state could only deepen the acceptor level.", "At a charge of −1, it has 1 Mo at 1.77 Å and 2 Sr at 2.47 to 2.55 Å, where O had 1 Mo at 1.92 Å and 2 Sr at 2.42 to 2.50 Å. At a charge of +1, it has 1 O at 1.49 Å, 1 Mo at 1.91 Å and 1 Sr at 2.59 Å, where O had 1 Mo at 1.92 Å and 2 Sr at 2.42 to 2.50 Å (of which 1 Sr is now 2.67 Å away), and lies 0.7 Å off the site.", "Formation energy, not settled: 2.26 eV with the Fermi level in mid-gap (0.41 eV at the valence-band top and 0.64 eV at the conduction-band bottom), under the conditions of growth that favour the defect most, with chemical potentials, counted from the elements at 0 K, of −1.03 eV for N and −3.43 eV for O, in equilibrium with N₂ gas at 1000 K and 1 bar, solid SrO from the Materials Project and solid Sr₂MoO₄ from the Materials Project.", "At a charge of 0 the defect can capture an electron from the conduction-band bottom, which frees 2.09 eV. Its luminescence isn't settled, since its levels aren't, so these numbers are only for information. The atoms then move, by 5.5 amu^½ Å in mass-weighted distance, and give 1.64 eV to phonons, so the emission peaks at 0.45 eV. Of that relaxation, 0.33 eV is the correction for the cell's size, mostly for the ions' polarisation beyond it. The motion and its forces are only those within the cell. By the forces that set off that motion, the phonons' mean energy is 49 meV, and so the Huang–Rhys factor is 33. That makes the band 0.67 eV wide at half its height in the cold, and 0.78 eV at 300 K. The two states' parabolas cross 0.03 eV up, which is the classical barrier to capture without light. Any error in HSE06's gap passes into these energies. This capture is at the level (0/−1), 1.61 eV above the valence-band top and 2.09 eV below the conduction-band bottom. That isn't among the levels above, since the state at a charge of 0 misses being stable by 0.35 eV where it comes nearest. In that state, with one unpaired electron and 78% of the atoms' spin on one N and one O, it has 1 Mo at 1.90 Å and 1 Sr at 2.51 Å, where O had 1 Mo at 1.92 Å and 2 Sr at 2.42 to 2.50 Å (of which 1 Sr is now 2.73 Å away).", "At a charge of +3 and +2 at least one starting structure didn't settle, or rearranged the whole cell, and is left out. It didn't settle on every site, so a lower one may have been missed.", "These further numbers aren't settled. States at a charge of +3 and +2 aren't counted, since the whole cell rearranged. If they are counted, then by r²SCAN's own states, at +3, +2, +1, 0 and −1, (+3/+2) lies 1.36 eV above the valence-band top, and (+2/−1) lies 1.59 eV below the conduction-band bottom. The formation energy in mid-gap is then 1.71 eV, under the conditions of growth that favour the defect most.", "The remaining notes are on the crystal's structure and ground state.", "The crystal lies 13 meV per atom above another structure of this formula, one built by analogy with a form of Sr₃WO₆, in space group P1."]}, "run_times": {"this_property": ["Our DFT code, r²SCAN single point (20 atoms, 36 k-points): 10 s on 4 vCPUs (AMD EPYC).", "Our DFT code, HSE06 single point with band energies (20 atoms, 36 k-points, bands at 5 k-points): 2.2 min on 16 vCPUs (AMD EPYC).", "Our DFT code, r²SCAN single point with band energies (20 atoms, 64 k-points, bands at 4 k-points): 16 s on 4 vCPUs (AMD EPYC).", "Our DFT code, r²SCAN DFPT Γ-point phonons, permittivity and Born charges with their ground state (20 atoms, 60 k-points, further k-points of its own for the field's response): 72 s on 16 vCPUs (AMD EPYC).", "pydefect, finite-size charge corrections, 17 runs: 2 to 3 s each on 4 vCPUs, summing to 42 s.", "Its runs, timed or not, include those on the perfect crystal, and any on an element, but not those behind its hull of competing phases."]}}